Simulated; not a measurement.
{"formula": "Sr2Mg5Ga3", "space_group": "P-4m2", "property": "Bader charges", "method": {"name": "r²SCAN, with Bader's analysis of the density", "program": "our DFT code", "known_error": "In our tests on over 100 crystals, our DFT code's and VASP's mean charges of an element differed by 0.01 e in the median, and by about 0.3 e at most, in perchlorates, where our DFT code's match a calculation with all the electrons."}, "notes": ["Sites are numbered by element in the order of the structure's list, and are given only where an element's atoms differ by 0.05 e or more.", "A Bader charge is not an oxidation state: in a salt it's usually smaller, and in an alloy it also counts how the atoms share the space.", "Our own script averages the atoms' charges, and gives any maximum of the density on a bond between two like atoms of a non-metal or metalloid to those atoms.", "Electrons between the atoms, as in an electride, count as an atom's unless the density has a maximum there."], "caution": "The crystal's structure or ground state is in some doubt; see the notes after the results.", "values": {"mean_charges_e": {"Sr": 1.3, "Mg": 0.29, "Ga": -1.35}, "charges_of_unlike_sites_e": {"Mg1": 0.58, "Mg2": 0.54, "Mg3": 1.45, "Mg4": -0.56, "Ga1": -0.58, "Ga2": -1.73}, "mean_basin_volumes_Å3": {"Sr": 21.8, "Mg": 22.6, "Ga": 32.5}}, "structure": {"cell": {"a": 4.459, "c": 12.781}, "sites": [["Sr", "2g", 0, 0.5, 0.2837], ["Mg", "1a", 0, 0, 0], ["Mg", "1b", 0.5, 0.5, 0], ["Mg", "1c", 0.5, 0.5, 0.5], ["Mg", "2g", 0, 0.5, 0.8385], ["Ga", "1d", 0, 0, 0.5], ["Ga", "2g", 0, 0.5, 0.6248]], "relaxed_in": "r²SCAN", "starting_structure": "a calculated one from the Alexandria database"}, "ground_state": {"method": "r²SCAN", "program": "our DFT code", "energy_above_hull_meV_per_atom": 89, "magnetic_order": "none"}, "notes_on_the_results": {"notes": ["The remaining notes are on the crystal's structure and ground state.", "Another structure of this formula, one from Alexandria in space group Cmc2_1, lies 47 meV per atom below the crystal."]}, "run_times": {"this_property": ["Our DFT code, r²SCAN single point with Bader charges (10 atoms, 384 k-points): 42 s on 4 vCPUs (Intel Xeon)."]}}